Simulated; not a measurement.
{"formula": "Cu3GaTe4", "space_group": "Pmn2_1", "property": "plasma frequency and Fermi velocity", "method": {"name": "r²SCAN+rVV10", "program": "The DFT code and BoltzTraP2 26.3.1", "known_error": "In our tests on 28 metals, its plasma frequencies missed the measured ones by 13% in the median and were mostly too high, most of all in the magnets Fe and FeSn, at 1.7 and 2.6 times the measured."}, "notes": ["BoltzTraP2 interpolated the bands from 630 irreducible k-points. The sums over the Fermi surface are at 300 K, without spin–orbit coupling. The plasma frequency is Drude's, unscreened. All electrons are taken to have one mean free path λ, which isn't calculated. Correlations that make electrons heavier are left out."], "values": {"plasma_frequency_eV": 3.18, "rms_fermi_velocity_1e5_m_per_s": 4.32, "resistivity_times_mean_free_path_1e-16_ohm_m2": 22.0, "lowest_plasma_frequency_eV": 2.89, "highest_plasma_frequency_eV": 3.35, "resistivity_times_mean_free_path_along_best_axis_1e-16_ohm_m2": 19.7, "resistivity_times_mean_free_path_along_worst_axis_1e-16_ohm_m2": 27.6}, "structure": {"cell": {"a": 8.207, "b": 7.154, "c": 6.976}, "sites": [["Cu", "2a", 0, 0.1659, 0], ["Cu", "4b", 0.2492, 0.6665, 0.0011], ["Ga", "2a", 0, 0.8366, 0.4982], ["Te", "2a", 0, 0.179, 0.3609], ["Te", "2a", 0, 0.8354, 0.8761], ["Te", "4b", 0.2433, 0.3383, 0.8626]], "relaxed_in": "r²SCAN+rVV10", "starting_structure": "a calculated one from the Alexandria database"}, "ground_state": {"method": "r²SCAN+rVV10", "program": "dft", "energy_above_hull_meV_per_atom": 18, "magnetic_order": "none"}, "notes_on_the_results": {"notes": ["The plasma frequency is 3.35 eV along c, 3.28 along a and 2.89 along b, with a root mean square of 3.18. On their own k-mesh, these sums have 0.53 states per eV and atom at the Fermi level.", "The resistivity times λ is 19.7 × 10⁻¹⁶ Ω m² along c, 20.4 along a and 27.6 along b, with a harmonic mean of 22.0."]}, "run_times": {"this_property": ["r²SCAN+rVV10 single point with band energies, 7 runs (16 atoms, 120 k-points): from 31 s (bands at 45 k-points) to 2.0 min (bands at 630 k-points) on 16 vCPUs, summing to 9.4 min.", "BoltzTraP2, band interpolation and Boltzmann transport, 4 runs (16 atoms, 6 bands): from 2 s (45 irreducible k-points) to 4 s (630 irreducible k-points) on 4 vCPUs (Intel Xeon), summing to 11 s.", "Together these used 2.5 vCPU-hours."]}}